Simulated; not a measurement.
{"formula": "Ba3Rh2Sn2", "space_group": "Pbcm", "property": "electric field gradients and quadrupole couplings", "method": {"name": "r²SCAN", "program": "dft", "known_error": "In our tests on 74 crystals, 83 quadrupole couplings of various elements lay typically 10% from the measured ones, and within 25% four times in five, though small ones can be far off."}, "notes": ["The gradients are for atoms at rest. Vzz is the tensor's principal value of largest size. A coupling is the size of eQVzz/h, for the isotope's tabulated quadrupole moment Q (Stone, IAEA, INDC(NDS)-0833, 2021). A site's number counts its element's sites in the structure's order.", "Spin–orbit coupling is left out, which can move the gradients at and beside Sn. In our tests it moved some heavy elements' by next to nothing, and Bi's in Bi₂Se₃ by over half."], "caution": "Some of these results are doubtful; see the notes after them.", "values": {"sites": {"Ba1": {"Vzz_1e21_V_per_m2": 11.3, "asymmetry": 0.33, "Vzz_axis": "at 57° to its shortest bond (to Sn)", "isotope": "137Ba", "quadrupole_coupling_size_MHz": 64.6, "highest_NQR_line_MHz": 32.9}, "Ba2": {"Vzz_1e21_V_per_m2": 15.1, "asymmetry": 0.85, "Vzz_axis": "at 65° to its shortest bond (to Rh)", "isotope": "137Ba", "quadrupole_coupling_size_MHz": 86.4, "highest_NQR_line_MHz": 48.1}, "Rh": {"Vzz_1e21_V_per_m2": -8.1, "asymmetry": 0.69}, "Sn1": {"Vzz_1e21_V_per_m2": -4.09, "asymmetry": 0.21}, "Sn2": {"Vzz_1e21_V_per_m2": 12.5, "asymmetry": 0.15}}}, "structure": {"cell": {"a": 6.578, "b": 8.82, "c": 14.497}, "sites": [["Ba", "4d", 0.1521, 0.2278, 0.25], ["Ba", "8e", 0.344, 0.602, 0.5916], ["Rh", "8e", 0.1224, 0.5313, 0.0867], ["Sn", "4c", 0.1127, 0.25, 0], ["Sn", "4d", 0.3224, 0.5852, 0.25]], "relaxed_in": "r²SCAN", "starting_structure": "a calculated one from the Alexandria database"}, "ground_state": {"method": "r²SCAN", "program": "dft", "energy_above_hull_meV_per_atom": 15, "magnetic_order": "none"}, "notes_on_the_results": {"notes": ["At Rh, Sn1 and Sn2, a coarser mesh of k-points may change the gradient by up to a quarter, or by 0.04 × 10²¹ V/m² where it is small.", "Where the asymmetry is near 1, Vzz's sign and axis say little."]}, "run_times": {"this_property": ["r²SCAN single point with electric field gradients, 2 runs (28 atoms): 19 s (120 k-points) and 28 s (105 k-points) on 16 vCPUs."]}}